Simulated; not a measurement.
{"formula": "YFe2Si2", "space_group": "I4/mmm", "property": "vacancy", "of": {"defect": "Y vacancy", "charge": 0}, "method": {"name": "r²SCAN supercell, relaxed in a fixed cell", "program": "dft", "known_error": "In 25 pure metals the vacancy's energy was 0.3 eV from the measured one on average and up to 1.1 eV off; no alloy or metallic compound was checked, and of magnetic compounds only two oxides, whose O vacancies were 0.3 and 0.9 eV too high."}, "notes": ["It is in a ferromagnetic supercell of 60 atoms that repeats every 10.5 Å.", "In the compound the chemical potential of Y is at most its element's, and wherever it is lower, the vacancy costs less by as much.", "The remaining notes are on the crystal's structure and ground state.", "r²SCAN can give a metal moments that are too large, or that the real one lacks, and can choose the wrong order."], "caution": "Some of these results are doubtful; see the notes after them.", "values": {"formation_energy_with_its_atom_put_in_its_element_eV": 4.65, "the_same_with_no_atom_moved_eV": 4.79, "element_as": "hcp Y (space group P6_3/mmc, ferromagnetic in r²SCAN, unlike the real metal; the moments lower that metal by about 40 meV per Y atom)", "change_of_net_moment_muB": -1.5}, "structure": {"cell": {"a": 3.863, "c": 10.454}, "sites": [["Y", "2a", 0, 0, 0], ["Fe", "4d", 0, 0.5, 0.25], ["Si", "4e", 0, 0, 0.3857]], "relaxed_in": "r²SCAN", "starting_structure": "a calculated one from the Materials Project"}, "ground_state": {"method": "r²SCAN", "program": "dft", "energy_above_hull_meV_per_atom": 0, "magnetic_order": "ferromagnetic"}, "notes_on_the_results": {"notes": ["The energy with no atom moved is rough, since it adds the gain by relaxing as found on the relaxation's coarser k-points.", "Relaxing moves the nearest atoms: 8 Si by 0.07 Å inwards; 8 Fe by 0.02 Å outwards.", "The final run's finer k-points raised the vacancy's energy by 0.08 eV, which is included. A learned potential (PET-OMat) gave DFT its first guess, and found no other low minimum by pushing the atoms around this vacancy.", "The remaining notes are on the crystal's structure and ground state.", "Learned potentials relaxed some other structures of this formula and put them higher, and DFT didn't calculate them, so one may still be lower."]}, "run_times": {"this_property": ["The learned potential PET-OMat, relaxations of a supercell with a vacancy (59 atoms, 1 defect position): 35 s on 16 vCPUs (AMD EPYC).", "r²SCAN relaxation in a fixed cell, 2 runs (16 k-points, spin-polarised, 4 steps): 24 s (59 atoms) and 33 s (60 atoms) on 16 vCPUs (AMD EPYC).", "r²SCAN single point, 3 runs (spin-polarised): from 30 s (59 atoms, 16 k-points) to 2.2 min (59 atoms, 180 k-points) on 16 vCPUs (AMD EPYC), summing to 3.4 min.", "r²SCAN single point (5 atoms, 192 k-points, spin-polarised): 6 s on 4 vCPUs (AMD EPYC).", "Together these used 80 vCPU-minutes.", "Its runs, timed or not, include those on the perfect crystal, but not any shared ones behind its element's energy."]}}